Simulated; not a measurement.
{"material": "amorphous SiO₂/largely crystalline HfO₂ with an oxide layer of 75% Eu and 25% La", "family": "dipole layers between amorphous silica and largely crystalline hafnia", "design": {"dopant": "Eu", "codopant": "La", "share": 25}, "added_cations_1e14_per_cm2": {"Eu": 5.44, "La": 1.81}, "method": "Learned potentials made this structure. NEP89 quenched the two films, and PET-MAD relaxed them, and then, with every mass set to 25 u, melted the middle of the stack at 5000 K, held it at 3200 K for 4.5 ps, cooled it to 1400 K in 9 ps and then to 100 K, and relaxed it. r²SCAN in VASP at 420 eV (PAW, Γ point, dipole correction) then relaxed it for up to 12 steps, towards 0.12 eV/Å. Atoms tagged 0 stayed where the potentials put them, and those tagged 2 moved as one body. A threshold shift is the vacuum step of a blank, which is the same stack with a layer of HfO₂, less this stack's. The learned potential is poor for open 4f shells, so it melted Y in place of Eu, and only the DFT relaxation tells the two apart. There Eu is trivalent, with its 4f electrons held in the core, so their levels are left out of the gap. Our DFT code has no PAW file of Eu, Gd or Yb with 4f in the core, so VASP calculated these cells. The undoped ones are our DFT code's.", "check_against_measurements": "This method missed its check: for six elements, differences between mean shifts were 0.32 V off, where 0.25 was allowed and predicting no change gives 0.44. That supports a large change's direction, and not its size. The other quantities are unchecked. No measured shift was compared for Eu.", "limits": "There is no silicon channel, gate metal or fixed charge, and the layer was put at the interface by hand. The potentials have no explicit long-range electrostatics. PET-MAD's energies favour large dipoles more than r²SCAN's do, so it probably exaggerates differences between layers. The slab's free faces can set its gap. The melt's height is fixed by an assumed volume for each oxide, which the added thickness mostly repeats.", "note": "This is one small glass. Its step scatters from glass to glass by 0.6 to 1.2 V, depending on the layer, so only the mean of many is a prediction. A state's shares are of its weight inside VASP's PAW spheres, and another division would give other shares.", "zero_of_the_shifts": "The blank only adds HfO₂ to HfO₂, which should shift nothing, yet its vacuum step lies 0.26 ± 0.05 V from that of the stack with no layer, for an unknown cause. So the zero of these shifts is unsure by about that much, and those from the blank were mostly more negative than the measured ones.", "threshold_shift_of_all_cells_V": {"mean": -0.453, "standard_error": 0.068, "cells": 128, "mean_from_the_stack_with_no_layer": -0.188}, "r2SCAN": {"vacuum_step_hafnia_less_silica_eV": -0.29, "slab_gap_eV": 3.261, "highest_filled_state_shares": {"O": 0.93, "Si": 0.0, "Hf": 0.05, "Eu": 0.01, "La": 0.0}, "lowest_empty_state_shares": {"O": 0.63, "Si": 0.31, "Hf": 0.0, "Eu": 0.03, "La": 0.02}, "threshold_shift_V": -1.093, "largest_force_left_eV_per_angstrom": 0.103, "dopants": {"Eu": {"effective_coordination_number": 5.19, "oxygen_bond_angstrom": 2.309, "share_of_its_oxygens_on_Si": 0.38, "share_of_its_oxygens_on_Hf": 0.75}, "La": {"effective_coordination_number": 6.26, "oxygen_bond_angstrom": 2.484, "share_of_its_oxygens_on_Si": 0.71, "share_of_its_oxygens_on_Hf": 0.57}}, "Si_O_Si_bridges": 40, "oxygens_on_one_Si": 15, "O_O_bonds": 0}, "structure_from_the_learned_potentials": {"cell_angstrom": [10.5, 10.5, 29.0], "elements": "O O O O O O O O Si O Si O O O Si O Si O O Si O Si O O Si Si Si O O O Si O O O Si O Si O O O Si O O O O O O O O Si Si Si Si O Si O O O O Si O O Si O Si O Si O O O Si Si Hf O O Hf Hf O O O O Hf O O O O O Hf O Hf O O O O Hf O O Hf O Hf O Hf O O O O O O Hf O O O O Hf Hf Hf O Hf O O Hf O O O Hf O Hf O O O Hf Hf O O Hf O Hf O O O Hf O Hf O Eu O Eu O O O O O La O O La Eu O O Eu Eu Eu O O", "tags": "00101010110110110010100000011110010101010110100010100010111100111010101121212222121221211112112121121212221122221211212211212212212211211112121111111111111111111111", "positions_angstrom": [[5.346, 7.885, 5.358], [6.791, 5.822, 5.759], [6.816, 10.44, 13.222], [0.037, 2.566, 6.574], [4.048, 4.338, 15.333], [3.437, 4.273, 7.993], [0.47, 5.93, 12.002], [1.665, 0.792, 5.606], [5.2, 0.038, 13.181], [7.768, 1.664, 10.279], [1.586, 2.216, 6.368], [7.164, 5.204, 9.659], [1.259, 9.14, 10.252], [2.336, 8.826, 7.104], [8.365, 0.88, 9.115], [1.798, 3.497, 9.913], [7.77, 0.373, 6.207], [4.191, 5.452, 5.734], [8.564, 6.853, 11.145], [1.474, 7.513, 7.581], [5.353, 3.479, 11.969], [8.383, 5.905, 6.028], [7.542, 0.557, 7.802], [5.347, 9.317, 7.554], [9.937, 8.491, 5.818], [5.214, 8.133, 8.669], [2.143, 9.734, 5.743], [0.414, 2.44, 12.304], [4.705, 9.01, 13.392], [3.907, 8.48, 9.573], [0.373, 10.439, 10.393], [5.153, 6.782, 7.754], [8.458, 3.424, 7.894], [2.943, 2.53, 12.071], [2.932, 2.97, 8.808], [4.951, 0.871, 11.758], [5.375, 6.476, 6.157], [6.156, 6.505, 11.982], [8.534, 5.994, 7.653], [4.436, 0.846, 14.366], [9.028, 3.075, 6.396], [8.021, 0.214, 16.287], [9.697, 4.839, 9.877], [8.937, 9.77, 5.908], [2.872, 5.426, 13.25], [9.098, 7.178, 5.282], [3.725, 9.862, 5.302], [1.899, 6.135, 6.801], [9.778, 0.135, 9.151], [8.52, 4.809, 8.764], [7.018, 6.559, 10.605], [2.922, 4.879, 6.562], [5.168, 9.394, 5.926], [10.449, 7.977, 7.273], [10.428, 1.026, 13.02], [0.84, 8.941, 5.039], [6.466, 7.844, 9.692], [1.462, 1.105, 10.37], [9.983, 0.078, 11.73], [1.6, 2.5, 11.191], [6.382, 10.398, 5.493], [2.355, 1.893, 7.754], [2.455, 8.047, 10.156], [4.151, 2.387, 9.725], [1.226, 2.32, 16.608], [8.192, 1.866, 5.699], [4.39, 2.342, 11.352], [2.261, 3.598, 5.77], [1.782, 7.052, 9.078], [8.988, 4.465, 5.544], [1.83, 6.558, 12.707], [9.515, 5.488, 11.426], [3.975, 2.433, 23.536], [7.572, 2.041, 18.261], [2.686, 4.186, 23.906], [5.372, 7.046, 16.972], [1.31, 4.184, 22.436], [0.188, 9.435, 22.139], [7.967, 5.928, 21.945], [7.962, 9.43, 21.945], [3.932, 0.962, 19.515], [3.972, 9.433, 23.536], [7.663, 7.711, 20.232], [5.441, 5.934, 22.138], [5.126, 7.683, 23.957], [3.993, 3.671, 19.698], [2.714, 9.433, 21.953], [5.506, 2.401, 19.296], [0.191, 6.422, 16.532], [4.523, 2.459, 15.605], [9.306, 8.875, 18.269], [7.932, 7.682, 23.897], [6.611, 0.956, 20.29], [7.259, 6.28, 17.741], [1.309, 7.686, 22.438], [0.555, 9.071, 16.223], [2.681, 0.683, 23.907], [2.881, 9.549, 19.771], [3.606, 7.728, 20.115], [3.978, 5.933, 23.534], [9.069, 4.329, 16.756], [6.561, 4.184, 22.431], [1.521, 0.605, 20.383], [10.372, 7.686, 23.961], [5.128, 4.183, 23.958], [2.684, 7.686, 23.909], [9.196, 0.378, 19.95], [9.351, 3.982, 19.5], [9.22, 9.433, 23.528], [2.718, 5.937, 21.952], [0.19, 2.435, 22.14], [5.436, 9.435, 22.141], [1.566, 4.248, 20.327], [9.222, 2.434, 23.529], [9.636, 10.047, 15.327], [0.182, 4.696, 18.047], [5.124, 0.684, 23.96], [2.38, 2.396, 19.85], [7.93, 0.686, 23.894], [10.371, 0.684, 23.958], [0.646, 7.886, 17.934], [1.866, 6.034, 18.275], [7.933, 4.186, 23.906], [9.788, 6.366, 18.969], [6.554, 0.685, 22.428], [7.964, 2.442, 21.945], [9.388, 8.941, 20.27], [0.193, 5.936, 22.145], [10.375, 4.182, 23.96], [5.753, 8.866, 17.498], [1.307, 0.684, 22.436], [9.222, 5.932, 23.531], [2.325, 9.1, 17.961], [10.362, 1.526, 16.247], [6.556, 7.685, 22.428], [4.658, 5.894, 18.372], [3.239, 5.784, 19.712], [5.274, 2.213, 17.348], [1.524, 7.415, 14.03], [2.716, 2.431, 21.954], [7.976, 5.784, 19.552], [5.438, 2.435, 22.14], [8.508, 2.25, 19.975], [6.791, 3.971, 20.201], [8.551, 6.352, 16.0], [2.654, 7.382, 11.574], [8.18, 2.426, 16.156], [6.358, 6.569, 15.024], [6.436, 3.0, 14.69], [0.854, 8.261, 20.101], [1.133, 2.63, 18.254], [0.817, 0.094, 13.971], [7.491, 2.457, 12.529], [8.693, 4.474, 12.361], [9.115, 1.341, 13.912], [2.711, 9.4, 15.265], [5.077, 5.116, 13.54], [8.654, 8.353, 14.743], [3.658, 7.349, 15.938], [2.228, 5.747, 15.517], [7.323, 10.122, 18.194], [6.838, 8.191, 13.506], [2.62, 1.632, 16.158], [1.193, 3.909, 16.208]]}, "structure_after_r2SCAN": {"cell_angstrom": [10.5, 10.5, 29.0], "elements": "O O O O O O O O Si O Si O O O Si O Si O O Si O Si O O Si Si Si O O O Si O O O Si O Si O O O Si O O O O O O O O Si Si Si Si O Si O O O O Si O O Si O Si O Si O O O Si Si Hf O O Hf Hf O O O O Hf O O O O O Hf O Hf O O O O Hf O O Hf O Hf O Hf O O O O O O Hf O O O O Hf Hf Hf O Hf O O Hf O O O Hf O Hf O O O Hf Hf O O Hf O Hf O O O Hf O Hf O Eu O Eu O O O O O La O O La Eu O O Eu Eu Eu O O", "tags": "00101010110110110010100000011110010101010110100010100010111100111010101121212222121221211112112121121212221122221211212211212212212211211112121111111111111111111111", "positions_angstrom": [[5.346, 7.885, 5.358], [6.791, 5.822, 5.759], [6.812, 10.43, 13.099], [0.037, 2.566, 6.574], [4.033, 4.207, 15.28], [3.437, 4.273, 7.993], [0.461, 5.941, 11.954], [1.665, 0.792, 5.606], [5.19, -0.036, 13.08], [7.795, 1.654, 10.265], [1.586, 2.216, 6.368], [7.148, 5.187, 9.613], [1.29, 9.154, 10.169], [2.336, 8.826, 7.104], [8.376, 0.848, 9.111], [1.813, 3.508, 9.917], [7.77, 0.373, 6.207], [4.191, 5.452, 5.734], [8.539, 6.84, 11.118], [1.474, 7.513, 7.581], [5.425, 3.346, 11.86], [8.383, 5.905, 6.028], [7.542, 0.557, 7.802], [5.347, 9.317, 7.554], [9.937, 8.491, 5.818], [5.214, 8.133, 8.669], [2.143, 9.734, 5.743], [0.438, 2.408, 12.302], [4.72, 8.939, 13.334], [3.916, 8.471, 9.565], [0.399, 10.442, 10.342], [5.153, 6.782, 7.754], [8.458, 3.424, 7.894], [2.985, 2.496, 12.031], [2.932, 2.97, 8.808], [4.866, 0.727, 11.638], [5.375, 6.476, 6.157], [6.107, 6.443, 11.88], [8.534, 5.994, 7.653], [4.45, 0.792, 14.262], [9.028, 3.075, 6.396], [8.059, 0.05, 16.214], [9.685, 4.824, 9.881], [8.937, 9.77, 5.908], [2.858, 5.347, 13.14], [9.098, 7.178, 5.282], [3.725, 9.862, 5.302], [1.899, 6.135, 6.801], [9.801, 0.133, 9.102], [8.52, 4.809, 8.764], [7.003, 6.539, 10.549], [2.922, 4.879, 6.562], [5.168, 9.394, 5.926], [10.449, 7.977, 7.273], [10.46, 0.971, 12.988], [0.84, 8.941, 5.039], [6.494, 7.852, 9.654], [1.468, 1.122, 10.331], [10.004, 0.053, 11.676], [1.621, 2.496, 11.188], [6.382, 10.398, 5.493], [2.355, 1.893, 7.754], [2.464, 8.042, 10.14], [4.158, 2.343, 9.665], [1.239, 2.181, 16.557], [8.192, 1.866, 5.699], [4.412, 2.241, 11.281], [2.261, 3.598, 5.77], [1.796, 7.037, 9.069], [8.988, 4.465, 5.544], [1.838, 6.519, 12.664], [9.504, 5.486, 11.422], [4.046, 2.307, 23.405], [7.61, 1.907, 18.202], [2.757, 4.06, 23.775], [5.408, 6.911, 16.863], [1.381, 4.059, 22.305], [0.259, 9.309, 22.008], [8.038, 5.802, 21.814], [8.033, 9.304, 21.814], [4.002, 0.836, 19.383], [4.043, 9.307, 23.406], [7.707, 7.594, 20.12], [5.512, 5.808, 22.007], [5.197, 7.557, 23.826], [4.053, 3.534, 19.563], [2.785, 9.307, 21.822], [5.57, 2.272, 19.187], [0.238, 6.3, 16.474], [4.518, 2.35, 15.54], [9.363, 8.73, 18.19], [8.003, 7.556, 23.766], [6.668, 0.835, 20.196], [7.275, 6.2, 17.681], [1.38, 7.56, 22.307], [0.588, 8.938, 16.153], [2.752, 0.557, 23.777], [2.95, 9.418, 19.651], [3.658, 7.593, 19.978], [4.049, 5.807, 23.403], [9.095, 4.204, 16.75], [6.632, 4.059, 22.3], [1.605, 0.475, 20.266], [10.443, 7.56, 23.83], [5.199, 4.058, 23.828], [2.755, 7.56, 23.778], [9.273, 0.259, 19.865], [9.404, 3.855, 19.441], [9.291, 9.307, 23.398], [2.788, 5.811, 21.822], [0.261, 2.309, 22.009], [5.507, 9.309, 22.01], [1.632, 4.116, 20.202], [9.293, 2.308, 23.398], [9.699, 9.945, 15.277], [0.23, 4.563, 18.01], [5.195, 0.558, 23.83], [2.46, 2.26, 19.744], [8.002, 0.56, 23.763], [10.442, 0.558, 23.827], [0.691, 7.76, 17.853], [1.904, 5.906, 18.185], [8.004, 4.06, 23.776], [9.82, 6.234, 18.874], [6.624, 0.559, 22.298], [8.035, 2.316, 21.815], [9.453, 8.826, 20.177], [0.264, 5.81, 22.014], [10.446, 4.056, 23.829], [5.709, 8.738, 17.382], [1.378, 0.559, 22.305], [9.293, 5.806, 23.401], [2.376, 8.968, 17.86], [10.397, 1.36, 16.194], [6.627, 7.559, 22.297], [4.666, 5.742, 18.221], [3.291, 5.645, 19.591], [5.375, 2.089, 17.224], [1.546, 7.366, 13.99], [2.787, 2.305, 21.823], [8.026, 5.66, 19.467], [5.509, 2.309, 22.009], [8.577, 2.117, 19.88], [6.843, 3.852, 20.092], [8.598, 6.242, 15.92], [2.645, 7.396, 11.56], [8.14, 2.316, 16.084], [6.382, 6.481, 14.937], [6.396, 2.951, 14.574], [0.908, 8.137, 19.989], [1.164, 2.481, 18.197], [0.857, 0.015, 13.903], [7.535, 2.401, 12.509], [8.691, 4.496, 12.386], [9.138, 1.265, 13.871], [2.763, 9.296, 15.222], [5.103, 5.0, 13.479], [8.729, 8.284, 14.626], [3.716, 7.251, 15.83], [2.237, 5.634, 15.464], [7.33, 9.942, 18.155], [6.898, 8.123, 13.39], [2.653, 1.525, 16.102], [1.164, 3.761, 16.154]]}, "run_times": ["melt and quench of 2 cells with the learned potential PET-MAD, 64 runs (164 atoms): 1,841 to 7,386 s each on 4 vCPUs (AMD EPYC, Intel Xeon).", "r²SCAN relaxation in VASP, 128 runs (164 atoms): 1,684 to 7,032 s each on 16 vCPUs (AMD EPYC, Intel Xeon).", "HSE06 single point in VASP, 4 runs (164 atoms): 1,469 to 5,395 s each on 16 vCPUs (AMD EPYC, Intel Xeon)."]}